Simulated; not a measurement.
{"formula": "FeRh2Pd", "space_group": "R-3m", "property": "magnetic ground state among collinear orders", "method": {"name": "r²SCAN", "program": "dft", "known_error": "On metals of V to Ni other than oxides and halides in our tests, it told rightly whether a magnet has a net moment or is an antiferromagnet in 82 of 96, made strong magnets' net moments 14% too large on average, and gave moments to 13 of 22 that have no magnetic order. Its competing phases and elements may have used any of our builds. Put on one zero, their energies agreed within 0.13 meV per atom in nine of ten, but about one magnetic run in fifty ended in another state."}, "notes": ["The moments are spins alone, and a site's is that within a sphere whose radius is about 0.4 of its atom's shortest bond.", "The polarisation is averaged over about 0.1 eV.", "Moments that are too large can reverse the polarisation's sign, as they do in iron.", "r²SCAN puts the magnetic metals Cr, Fe and Co too low in energy beside many of their compounds, so one that has been made can seem unstable, most of all where that element is among its competing phases.", "In our tests r²SCAN made most magnetic metals' net moments too large, a few by over half. A weak moment can be several times too large, and even a large one may not be real."], "caution": "Some of these results are doubtful; see the notes after them.", "structure": {"cell": {"a": 2.721, "c": 25.948}, "sites": [["Fe", "3a", 0, 0, 0], ["Rh", "6c", 0, 0, 0.2557], ["Pd", "3b", 0, 0, 0.5]], "relaxed_in": "r²SCAN", "starting_structure": "a calculated one from the Alexandria database"}, "values": {"magnetic_order": "ferromagnetic", "kind_of_order_is_decided_in_this_method": true, "net_moment_μB_per_formula_unit": 4.26, "magnetisation_T": 0.9, "site_moments_μB": {"Fe": 3.25, "Rh": 0.5, "Pd": 0.09}, "spin_polarisation_at_fermi_level_percent": 20, "list_of_orders": [{"order": "parallel spins", "energy_meV_per_magnetic_atom": 0}, {"order": "spins opposed in none of the Fe–Fe pairs at 2.72 Å and all at 8.80 Å", "energy_meV_per_magnetic_atom": 1.8}, {"order": "spins opposed in 1/3 of the Fe–Fe pairs at 2.72 Å and 5/6 at 8.80 Å", "energy_meV_per_magnetic_atom": 24}, {"order": "spins opposed in 1/3 of the Fe–Fe pairs at 2.72 Å and 1/6 at 8.80 Å", "energy_meV_per_magnetic_atom": 27}]}, "ground_state": {"method": "r²SCAN", "program": "dft", "energy_above_hull_meV_per_atom": 111}, "notes_on_the_results": {"notes": ["By their coarse meshes of k-points, the list's energies can be several meV off.", "This is the lowest state found from nine collinear starts. The list's distances and energies, per Fe, are from rougher runs with fewer k-points, on the structure relaxed from parallel spins. With the two compared states relaxed and with the full k-points, the best other state lies 4.2 meV per Fe higher. The list leaves out further states, from +71 up."]}}